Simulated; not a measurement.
{"formula": "Sc4TaRh5", "space_group": "P4/mmm", "property": "vacancy", "of": {"defect": "Rh vacancy", "site": ["Rh", "2h", 0.5, 0.5, 0.0942], "charge": 0}, "method": {"name": "r²SCAN supercell, relaxed in a fixed cell", "program": "dft", "known_error": "In 25 pure metals the vacancy's energy was 0.3 eV from the measured one on average and up to 1.1 eV off; no alloy or metallic compound was checked, and of magnetic compounds only two oxides, whose O vacancies were 0.3 and 0.9 eV too high."}, "notes": ["It is in a supercell of 90 atoms that repeats every 9.5 Å.", "In the compound the chemical potential of Rh is at most its element's, and wherever it is lower, the vacancy costs less by as much.", "An element's sites are numbered in the order in which the structure lists them.", "The values leave out spin–orbit coupling."], "values": {"formation_energy_with_its_atom_put_in_its_element_eV": 1.97, "the_same_with_no_atom_moved_eV": 2.14, "element_as": "fcc Rh (space group Fm-3m)", "change_of_net_moment_muB": 0.0}, "structure": {"cell": {"a": 3.169, "c": 16.405}, "sites": [["Sc", "2g", 0, 0, 0.2014], ["Sc", "2g", 0, 0, 0.4004], ["Ta", "1a", 0, 0, 0], ["Rh", "1d", 0.5, 0.5, 0.5], ["Rh", "2h", 0.5, 0.5, 0.0942], ["Rh", "2h", 0.5, 0.5, 0.2991]], "relaxed_in": "r²SCAN", "starting_structure": "a calculated one from the Alexandria database"}, "ground_state": {"method": "r²SCAN", "program": "dft", "energy_above_hull_meV_per_atom": 49, "magnetic_order": "none"}, "notes_on_the_results": {"notes": ["Of the sites that DFT relaxed, the cheapest is Rh2.", "Relaxing moves the nearest atoms: 4 Ta by 0.07 Å inwards; 4 Sc by 0.06 Å inwards; 5 Rh by 0.02 Å outwards on average.", "A learned potential (PET-OMat) gave DFT its first guesses. It finds the crystal itself ready to distort, which may be its own error, so it didn't look for other minima, and one may be lower. Also relaxed: Rh3, 0.31 eV higher (its largest move is Ta's 0.16 Å); Rh1, 0.34 eV higher (its largest move is Ta's 0.17 Å). That comparison is only on the relaxation's coarser k-points."]}, "run_times": {"this_property": ["The learned potential PET-OMat, relaxations of a supercell with a vacancy (89 atoms, 3 defect positions): 48 s on 16 vCPUs (AMD EPYC).", "r²SCAN relaxation in a fixed cell, 4 runs (18 k-points): from 70 s to 2.8 min (both of those: 89 atoms, 8 steps) on 16 vCPUs (Intel Xeon), summing to 8.8 min.", "r²SCAN single point, 10 runs (89 atoms): from 62 s (18 k-points) to 5.2 min (18 k-points, spin-polarised) on 16 vCPUs (Intel Xeon), summing to 27 min.", "r²SCAN single point, 2 runs (10 atoms): 16 s (162 k-points) and 43 s (900 k-points) on 4 vCPUs (Intel Xeon).", "Together these used 9.8 vCPU-hours.", "Its runs, timed or not, include those on the perfect crystal, but not any shared ones behind its element's energy."]}}